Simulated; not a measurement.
{"formula": "Zr6In2N", "space_group": "Fm-3m", "property": "surface energy and work function", "of": {"face": "(1 0 0)", "terminations": ["Zr2In2, with Zr4N at 2.25 Å beneath it as cut", "Zr4N, with Zr2In2 at 2.25 Å beneath it as cut"]}, "method": {"name": "r²SCAN on a slab", "program": "dft", "known_error": "In our r²SCAN tests, work functions were 0.2 eV too low on average and up to 0.7 (37 faces of 16 crystals), and five elements' mean surface energies within 21% of measurement; compounds' are untested."}, "notes": ["The surface stress is rough: in our test on one face of a metal, it went from 0.8 to 1.9 N/m with the mesh and the thickness.", "The slab's two sides differ, so its energy and stress are their means, and any pair of numbers is in the order of the terminations.", "The slab is bare and stoichiometric. A learned potential (PET-OMat) chose its cut and starting positions, from which r²SCAN relaxed it, with its middle held. A reconstruction may have been missed, and no other thickness was tried."], "caution": "Some of these results are doubtful; see the notes after them.", "values": {"mean_surface_energy_J_per_m2": 1.56, "work_function_eV": [3.55, 3.96], "mean_tensile_surface_stress_averaged_over_directions_N_per_m": 2.3, "outer_atoms_move_out_from_slab_middle_A": [{"Zr": {"least": -0.17, "greatest": 0.01}, "In": -0.07}, {"Zr": -0.06, "N": 0.18}]}, "structure": {"cell": {"a": 9.006}, "sites": [["Zr", "24e", 0.2526, 0, 0], ["In", "8c", 0.25, 0.25, 0.25], ["N", "4a", 0, 0, 0]], "relaxed_in": "r²SCAN", "starting_structure": "a calculated one from the Alexandria database", "slab": {"atoms": 27, "thickness_A": 13.5, "surface_cell": {"a": 6.37, "b": 6.37, "gamma": 90.0}}}, "ground_state": {"method": "r²SCAN", "program": "dft", "energy_above_hull_meV_per_atom": 79, "magnetic_order": "ferromagnetic", "kind_of_order_is_decided_in_this_method": false}, "notes_on_the_results": {"notes": ["The slab loses the crystal's weak moments, of up to 0.06 μB, so its energy is counted from the crystal without them. A run can lose moments even where they would lower its energy, so a slab with moments may be lower.", "The cut breaks 19.7 Zr–In (3.18 Å), 19.7 Zr–Zr (3.15 to 3.22 Å) and 2.5 Zr–N (2.27 Å) bonds per nm², for the two new faces together.", "The remaining notes are on the crystal's structure and ground state.", "The magnetic order is undecided, since the lowest states are too close to rank with confidence. DFT often gives a metal weak moments that the real one lacks, so this one's may not be real."]}, "run_times": {"this_property": ["The learned potential PET-OMat, first guess at the structure, which DFT may not use (9 atoms): 8 s on 4 vCPUs (Intel Xeon).", "The learned potential PET-OMat, screening and relaxations of candidate slabs, 3 runs (at most 96 atoms): from 32 s (1 face) to 55 s (7 faces) on 16 vCPUs, summing to 2.1 min.", "r²SCAN relaxation in a fixed cell, 3 runs (spin-polarised, cell with vacuum): from 50 s (18 atoms, 36 k-points, 6 steps) to 5.1 min (36 atoms, 24 k-points, 9 steps) on 16 vCPUs, summing to 8.8 min.", "r²SCAN relaxation in a fixed cell, 2 runs (27 atoms, 36 k-points, spin-polarised, cell with vacuum, 5 steps): 5.3 to 7.0 min each on 4 vCPUs (Intel Xeon 6975P-C).", "r²SCAN single point, 5 runs (spin-polarised): from 19 s (18 atoms, 81 k-points, cell with vacuum) to 4.5 min (9 atoms, 1,134 k-points) on 16 vCPUs, summing to 12 min.", "r²SCAN single point, 6 runs: from 70 s (9 atoms, 1,215 k-points) to 5.4 min (9 atoms, 1,215 k-points, spin-polarised) on 4 vCPUs, summing to 14 min.", "Together these used 7.7 vCPU-hours.", "These runs were for 4 cuts of its faces together."]}}